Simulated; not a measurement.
{"formula": "GeSiO4", "space_group": "P3_121", "property": "point defect", "of": {"defect": "interstitial H"}, "method": {"name": "HSE06 supercell at one k-point, with the atoms held where r²SCAN left them after a search in PBEsol, and corrected for its size", "program": "VASP 6.6.1, with our DFT code for the band gap and the permittivities, and pydefect 0.10.1 for the correction", "known_error": "Hydrogen's levels were 0.09 eV from measured ones on average in eight semiconductors, though in wide gaps it came out deep where a shallow state is also seen."}, "notes": ["Charges from +1 to −1 were calculated, in a supercell of 72 atoms whose images lie 9.9 Å apart. There, at one mean-value k-point, away from Γ, VASP relaxed twelve defect structures with PBEsol, and then, with r²SCAN, the best at each charge that the defect held. A relaxation stops, often at its first step in the second functional, once it is predicted to gain under 4 meV more in the first or 8 meV in the second, and that gain is counted. One that runs out of steps may have up to 50 meV left. The size correction (after Kumagai and Oba) uses a static permittivity of 5.1 to 5.3 by axis.", "Only its likeliest places were calculated, so a lower one may have been missed. Only the nearest neighbours are listed, so longer bonds may be left out.", "The remaining notes are on the crystal's structure and ground state.", "The gap in r²SCAN is typically 20 to 30% too narrow, by our tests."], "caution": "Some of these results are doubtful; see the notes after them.", "structure": {"cell": {"a": 4.95, "c": 11.063}, "sites": [["Ge", "3a", 0.4577, 0, "1/3"], ["Si", "3b", 0.4588, 0, "5/6"], ["O", "6c", 0.1063, 0.7015, 0.2791], ["O", "6c", 0.1254, 0.7195, 0.7867]], "relaxed_in": "r²SCAN", "starting_structure": "an ordered model of a disordered alloy, made by putting other elements into a structure from the Materials Project or the Crystallography Open Database and relaxing it with the learned potential PET-OMat"}, "values": {"host_band_gap_eV": 6.5, "stable_charges": [1, -1], "transition_levels": [{"charges": "+1/-1", "above_valence_band_eV": 4.71, "below_conduction_band_eV": 1.79}]}, "ground_state": {"method": "r²SCAN", "program": "our DFT code", "energy_above_hull_meV_per_atom": 41, "magnetic_order": "none"}, "notes_on_the_results": {"notes": ["VASP then ran HSE06 on three of the defect's structures and on the perfect cell, with the atoms held. Those are the states that were stable in r²SCAN or might become so, and the hybrid hasn't tested any other charge. The valence-band top is the perfect cell's highest level, moved by r²SCAN's step from its k-point to the true top, and the gap of 6.5 eV is HSE06's by our DFT code.", "As the Fermi level rises through the gap, the defect's charge goes from +1 to −1. (+1/−1) lies 4.71 eV above the valence-band top and 1.79 eV below the conduction-band bottom. It takes more than one electron at once (negative U), and there the charge 0 lies 0.93 eV higher.", "Counting from the valence-band top, the study from r²SCAN's energies, in the same gap, has (+1/−1) at 4.63 eV.", "At a charge of +1, it has 1 O at 1.02 Å. At a charge of −1, it has 1 Ge at 1.54 Å, and one O atom has moved 0.8 Å away from it.", "HSE06 often makes so wide a gap too narrow, by a few tenths of an eV or, in the widest, by over 2 eV, so levels may lie further from one edge or both than is given, and one just inside the true gap may be missed."]}, "run_times": {"this_property": ["Our DFT code, r²SCAN single point (18 atoms, 50 k-points): 7 s on 4 vCPUs (AMD EPYC).", "Our DFT code, HSE06 single point with band energies (18 atoms, 36 k-points, bands at 1 k-point): 31 s on 16 vCPUs (AMD EPYC).", "Our DFT code, r²SCAN single point with band energies (18 atoms, 108 k-points, bands at 4 k-points): 14 s on 4 vCPUs (AMD EPYC).", "Our DFT code, r²SCAN DFPT Γ-point phonons, permittivity and Born charges with their ground state (18 atoms, 50 k-points, 50-point k-mesh for the density and further k-points of its own for the field's response): 34 s on 16 vCPUs (AMD EPYC).", "pydefect, finite-size charge corrections, 14 runs: 2 to 3 s each on 4 vCPUs, summing to 33 s.", "Its runs, timed or not, include those on the perfect crystal, and the semilocal search for the defect's structures."]}}